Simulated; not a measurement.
{"formula": "TbCuSi", "space_group": "P6_3/mmc", "property": "optical response and colour of a metal", "method": {"name": "r²SCAN", "program": "our DFT code", "known_error": "In our tests on 21 metals, its reflectance near 633 nm missed the measured one by 4 percentage points in the median, but by 19 to 28 in copper, TiN and AuAl₂, and in an earlier test by 38 in VN."}, "notes": ["The spectrum is that of independent particles, without local fields or spin–orbit coupling. The free electrons' damping isn't calculated, but taken as 0.1 eV. The transitions between bands are smeared by 0.1 eV, and their lifetimes, which would smooth peaks and dips, are left out.", "A reflectance is a flat surface's at normal incidence, and the colour is that of its mirror reflection in daylight. They and ε are means over polarisations. The film is free-standing and has that mean ε, and the sunlight is AM1.5G. The sphere is far smaller than the wavelength, and a value for a range is a mean over photon energy. The dip is the lowest clear local minimum from 390 to 750 nm, and its place is only rough.", "r²SCAN puts the filled d bands of Cu too high, so any transitions from them begin too low, in a true metal by some tenths of an eV. The 4f electrons of Tb are held in the core, so every transition from or to them is missing.", "The lowest plasmon is taken as the first energy at which ε₁ rises through zero with an ε₂ under 2, or under 5 if that zero is sharp. The strongest peak of energy loss can lie far higher. Over 8 eV ε₁ often grazes zero, so the plasmon can be many eV wide, and another zero could have counted. Its energy hasn't been tested against measurement.", "The remaining notes are on the crystal's structure and ground state.", "Tb is calculated as trivalent, with its 4f electrons held in the core, so their moment and levels are left out. Its PAW file is pslibrary's, regenerated with an added f projector that was set by agreement with VASP."], "caution": "The crystal's structure or ground state is in some doubt; see the notes after the results.", "structure": {"cell": {"a": 4.114, "c": 7.636}, "sites": [["Tb", "2a", 0, 0, 0], ["Cu", "2c", "1/3", "2/3", 0.25], ["Si", "2d", "1/3", "2/3", 0.75]], "relaxed_in": "r²SCAN", "starting_structure": "a calculated one from the Materials Project"}, "values": {"unscreened_plasma_energy_of_free_electrons_eV": 2.89, "least_unscreened_plasma_energy_over_polarisations_eV": 2.0, "polarisation_of_plasmon_and_onset": "across c", "lowest_plasmon_eV": 15.16, "interband_onset_eV": null, "reflectance_percent": {"450 nm": 30, "550 nm": 46, "633 nm": 61, "650 nm": 61}, "permittivity_at_633_nm": {"ε1": -7.3, "ε2": 13}, "dip_in_reflectance": {"wavelength_nm": 460, "reflectance_percent": 30}, "interband_ε2": {"0.5 eV": 7.2, "0.75 eV": 9.9, "1 eV": 68, "1.25 eV": 36, "1.5 eV": 25, "2 eV": 12, "3 eV": 7.6, "5 eV": 11}, "plasmonic_quality_−ε1/ε2_at_633_nm": 0.57, "colour_CIELAB": {"L*": 74, "a*": 9, "b*": 20, "C*": 22}, "sunlight_absorbed_by_an_opaque_piece_percent": 46, "daylight_through_a_10_nm_film_percent": 45, "width_of_hyperbolic_range_eV": 0.18, "absorption_of_a_small_sphere_in_water_um2_per_um3": {"400 to 700 nm": 22, "700 to 1350 nm": 4.7}, "mean_interband_ε2_from_800_to_2500_nm": 31}, "ground_state": {"method": "r²SCAN", "program": "our DFT code", "energy_above_hull_meV_per_atom": 0, "magnetic_order_without_4f_moments": "none"}, "notes_on_the_results": {"notes": ["The free electrons' plasma energy is 2.89 eV (3.3 across c and 2.0 along c). The plasmon is given for light polarised across c, where the crystal conducts best. That polarisation's ε₁ first rises through zero at 0.59 eV, but with an ε₂ of 7.9 that is too damped to count as a plasmon. The lowest zero that is sharp, or has little loss, is the plasmon at 15.16 eV.", "Up to 8 eV, the mean ε₂ of the transitions between bands has local peaks of 66 at 1.0 eV and 11 at 4.5 eV. For light polarised across c, the ε₂ of the transitions between bands is already over 1 at 0.3 eV, the lowest energy that is looked at, so no onset is given. A clear window, in which it stays under 1 just above the plasmon, is looked for only where the plasmon lies under 5 eV.", "At 633 nm, by axis, ε is −9.5 + 13i across c and −3.1 + 13i along c. Depending on the polarisation, it reflects 65% across c and 52% along c, a contrast of 13 points.", "Between 0.5 and 5 eV, a small sphere of it in water absorbs with its most prominent peak at 2.28 eV, where its cross-section for each volume is 33 μm² per μm³ and ε is −2.1 + 6.3i for the polarisation that absorbs most. By 5 eV that cross-section has risen further, to 45. The sphere's plasmon needs ε₁ near −3.5 and a small ε₂.", "From 0.35 eV to 0.53 eV the crystal is hyperbolic: ε₁ is negative for one polarisation and positive for another, and in both larger in size than ε₂. The loss matters least at 0.44 eV, where ε is −33 + 21i across c and 28 + 15i along c. Its lower end is set by the positive ε₁, and just beyond it ε is 15 + 17i along c. Its upper end is set by the negative ε₁, and just beyond it ε is −9.0 + 10i across c.", "The remaining notes are on the crystal's structure and ground state.", "Learned potentials relaxed some other structures of this formula and put them higher, and DFT didn't calculate them, so one may still be lower."]}, "run_times": {"this_property": ["Our DFT code, r²SCAN single point with independent-particle optics (6 atoms, 726 k-points, 44 empty bands): 9.3 min on 4 vCPUs (AMD EPYC)."]}}